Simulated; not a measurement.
{"formula": "ZnIn2Ga3", "space_group": "Cm", "property": "relaxed structure and formation energy", "method": {"name": "r²SCAN", "program": "dft", "known_error": "On alloys and other crystals with few anions or none in our tests, it missed measured formation enthalpies by 0.05 eV per atom and volumes by 1.5% on average. Its competing phases and elements may have used any of our builds. Put on one zero, their energies agreed within 0.13 meV per atom in nine of ten, but about one magnetic run in fifty ended in another state."}, "notes": ["The hull is built from a list of measured and predicted phases of these elements, in the same method. Most of those were relaxed by a learned potential and then loosely by DFT, which in a few left the potential's cell as it was.", "The states at the Fermi level are averaged over about 0.1 eV.", "A label such as In1 counts that element's sites, in the structure's order.", "The formation energy is relative to hcp Zn, tetragonal In and α-Ga.", "Our list of phases has no other structure of this formula, so none was compared."], "structure": {"cell": {"a": 10.061, "b": 4.081, "c": 7.574, "beta": 128.1}, "sites": [["Zn", "2a", 0, 0, 0], ["In", "2a", 0.2766, 0, 0.9855], ["In", "2a", 0.4356, 0, 0.6613], ["Ga", "2a", 0.0111, 0, 0.3618], ["Ga", "2a", 0.6952, 0, 0.2532], ["Ga", "2a", 0.7002, 0, 0.6199]], "relaxed_in": "r²SCAN", "before_relaxation": {"source": "a calculated one from the Alexandria database", "space_group": "Cm", "cell": {"a": 10.101, "b": 4.114, "c": 7.577, "beta": 125.77}, "sites": [["Zn", "2a", 0, 0, 0], ["In", "2a", 0.2789, 0, 0.9891], ["In", "2a", 0.4328, 0, 0.6505], ["Ga", "2a", 0.0148, 0, 0.3721], ["Ga", "2a", 0.6931, 0, 0.2464], ["Ga", "2a", 0.7072, 0, 0.628]]}}, "values": {"formation_energy_eV_per_atom": 0.057, "energy_above_hull_meV_per_atom": 63, "cohesive_energy_eV_per_atom": 2.41, "band_gap_eV": 0.0, "states_at_fermi_level_per_eV_per_atom": 0.31, "unenhanced_sommerfeld_coefficient_mJ_per_K2_per_mol_of_atoms": 0.73, "density_g_per_cm3": 6.84, "volume_Å3_per_atom": 20.4, "magnetic_order": "none", "dimensions_of_bonding": 3, "is_polar": true, "nearest_neighbours_Å": {"Zn–Ga": 2.58, "Ga–Ga": 2.65, "Zn–In": 2.85, "In–Ga": 2.87}, "neighbours": {"Zn": "4 Ga (1 at 2.58, 2 at 2.66 and 1 at 2.67 Å) and 5 In (1 at 2.85, 2 at 2.99 and 2 at 3.02 Å)", "In1": "3 Zn (1 at 2.85 and 2 at 2.99 Å), 7 Ga at 3.09 to 3.36 Å and 2 In at 3.40 Å", "In2": "9 Ga at 2.87 to 3.53 Å, 2 Zn at 3.02 Å and 2 In at 3.40 Å", "Ga1": "5 Ga (2 at 2.65, 1 at 2.75 and 2 at 3.19 Å), 1 Zn at 2.67 Å and 5 In (2 at 3.09, 1 at 3.38 and 2 at 3.47 Å)", "Ga2": "2 Zn at 2.66 Å, 4 Ga (2 at 2.75 and 2 at 3.19 Å) and 5 In (2 at 3.22, 2 at 3.32 and 1 at 3.36 Å)", "Ga3": "1 Zn at 2.58 Å, 3 Ga (2 at 2.65 and 1 at 2.75 Å) and 5 In (1 at 2.87, 2 at 2.99 and 2 at 3.13 Å)"}, "lowest_mixture_of_other_formulas": [{"formula": "ZnIn2", "space_group": "Fm-3m", "share_of_atoms": 0.5, "formation_energy_eV_per_atom": -0.011, "structure_is_from": "Alexandria"}, {"formula": "Ga", "share_of_atoms": 0.5}], "energy_above_that_mixture_meV_per_atom": 63}, "notes_on_the_results": {"notes": ["DFT reaches this structure both by itself and after a learned potential has taken the relaxation's first steps. No distortion of lower symmetry was looked for, except any that an order of spins or orbitals brings, so the crystal may be unstable against one.", "No moments survive from a start with parallel spins."]}, "run_times": {"relaxation_and_ground_state": ["The learned potential PET-MAD, first guess at the structure, which DFT may not use (6 atoms): 11 s on 4 vCPUs (Intel Xeon).", "r²SCAN single point, 5 runs (6 atoms): from 8 s (288 k-points, light settings) to 29 s (756 k-points) on 4 vCPUs (AMD EPYC), summing to 79 s.", "r²SCAN relaxation, 2 runs (6 atoms): 21 s (324 k-points, 11 steps) and 33 s (756 k-points, 8 steps) on 16 vCPUs (AMD EPYC).", "r²SCAN relaxation (6 atoms, 135 k-points, 6 steps): 16 s on 4 vCPUs (AMD EPYC).", "r²SCAN single point with band energies (6 atoms, 384 k-points, bands at 505 k-points): 10 s on 16 vCPUs (AMD EPYC).", "Together these used 24 vCPU-minutes."]}}